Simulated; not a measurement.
{"fragment": "Al(C2H5)3", "formula": "AlC6H15", "face": "RuAl(110)", "about": "Part of a network of reactions for the thermal atomic layer deposition of RuAl on itself. The slab was cut from the crystal at rev-vdW-DF2's lattice (a = 2.993 Å), and is 6.3 Å thick, with its lowest 50% of atoms held and Al and Ru outermost. In rev-vdW-DF2 its surface energy is 42% above that of the lowest face that was tried, (100), at chemical potentials midway between those of the film's equilibria with its two neighbouring solids. In rev-vdW-DF2's tests of this slab with Cl, CO and an adatom, a finer k-mesh than the energies' moved an energy of adsorption by up to 0.007 eV (0.4%), a wider cell (where the site was the same) by 0.01 eV (0.6%), and more held layers by 0.05 eV (2.7%), where the percentages are of those energies' mean size. The clean slab has no moment in rev-vdW-DF2, but r²SCAN+rVV10 has a magnetic state that is 1 meV an atom lower, which isn't used.", "method": "Plane-wave PAW DFT. rev-vdW-DF2 made the structures and vibrations, from starts that learned potentials proposed, and r²SCAN+rVV10, optB88-vdW and RPBE are single points on those structures. optB88-vdW is close kin to rev-vdW-DF2, so their agreement shows little, and RPBE has no dispersion, so it binds large fragments too weakly. A star marks what is adsorbed. Each fragment is alone in its cell on a clean face, where a film that grows is crowded and rough. Energies are electronic, with no zero-point energy unless they say so. The slab is Al32Ru32, with its lowest 32 atoms held, in a cell of 1.01 nm² by 25 Å, with a dipole correction. Its k-mesh is 2×2 shifted for structures and 3×3 for energies, which are extrapolated from a Gaussian smearing of 0.2 eV. Each energy had a search for lower electronic states. rev-vdW-DF2's also tested for a magnet, and the other methods have spin only where it found one. Free molecules and solids were relaxed in rev-vdW-DF2 too, in cells and meshes of their own, and each method has one cutoff for them and the slab. Atoms count as bonded within 1.22 times the sum of their covalent radii plus 0.1 Å, and hollows of different stacking aren't told apart. Wavenumbers are with the slab held still, so by the reduced mass the stretch of a bond to one of its atoms is too low, by up to about half where that atom is much the lighter.", "search": "The learned potential PET-MAD relaxed 112 starts, which were made by bringing the free molecule down onto the face, and as that could put its centre on the slab, 72 more that were docked. It then tried 96 changes to the lowest. Another learned potential relaxed 144 more starts. DFT relaxed 4 of the proposed structures.", "known_errors": ["Against 9 binding energies of H, O and small molecules on Ru, Rh and Ir, derived from measurements, the mean absolute error was 0.33 eV (29% of the mean size) in rev-vdW-DF2, 0.49 (43%) in r²SCAN+rVV10, 0.33 (29%) in optB88-vdW and 0.29 (25%) in RPBE. In rev-vdW-DF2, all of them were too strong. RPBE's error is mostly that of NH₃ and two alkanes, which it binds too weakly or not at all. In rev-vdW-DF2, 7 differences between them of over 0.2 eV (0.61 on average) were 25% off, and 100% had the right sign. So rev-vdW-DF2 missed our pass mark (0.2 eV and 25%, with differences under 50% off and 85% right in sign). Trends between faces are barely tested. No measured case had a halogen, a precursor or a large ligand, or was on Mo or a compound.", "In all 26 whole reactions that were checked against tabulated enthalpies (of metal halides, carbonyls and RuO₄), all four methods put the way from the gaseous precursor to the film too far uphill, by a mean 1.6 to 1.9 eV a molecule (47% to 57% of the mean size). Their spread doesn't show this error, and how it's shared among the steps is unknown.", "A random 75 early fragments were searched again, about three times as hard and from another seed. In rev-vdW-DF2 that found a state over 0.1 eV lower (3% of a mean formation energy) in 6 of them, by at most 0.8 eV. The larger ones among them had had about 50 to 65 starts on PET-MAD, where later ones have 112."], "adsorption_energy_eV": {"reaction": "Al(C2H5)3(g) → Al(C2H5)3*", "rev-vdW-DF2": -2.38, "r²SCAN+rVV10": -2.76, "optB88-vdW": -2.31, "RPBE": -0.56, "range": "2.20 eV, 110% of their mean size (0.45 eV without RPBE)", "signs": "agree"}, "formation_energy_eV": {"reaction": "Al(solid) + 6 CH4(g) → Al(C2H5)3* + 4.5 H2(g)", "rev-vdW-DF2": 2.03, "r²SCAN+rVV10": 2.12, "optB88-vdW": 1.89, "RPBE": 4.4, "range": "2.51 eV, 96% of their mean size (0.23 eV without RPBE)", "signs": "agree"}, "desorption": {"about": "Whole, by detailed balance with an ideal gas, assuming that every collision sticks with no barrier, on 15 sites a nm². It may react sooner. The adsorbate's atoms vibrate harmonically on a rigid slab, with imaginary modes and those under 50 cm⁻¹ raised to that, which understates the entropy of what is loosely bound.", "°C": [200, 300, 400], "rev-vdW-DF2_zero_point_change_on_adsorbing_eV": -0.05, "free_energy_of_adsorption_at_10_Pa_eV": {"rev-vdW-DF2": [-0.89, -0.57, -0.26], "r²SCAN+rVV10": [-1.28, -0.96, -0.64], "optB88-vdW": [-0.82, -0.5, -0.19]}, "log10_rate_constant_per_s": {"rev-vdW-DF2": [-5.6, -1.2, 1.9], "r²SCAN+rVV10": [-9.7, -4.6, -1.0], "optB88-vdW": [-4.9, -0.6, 2.4], "range": [4.8, 4.0, 3.4]}, "unbound_at_this_structure_or_too_weakly_bound_for_a_rate_in": ["RPBE"]}, "in_rev-vdW-DF2": {"bonded": "Al to 1 Al and 2 Ru; C to 1 Ru", "bonds_to_the_slab_Å": {"Al1–Ru(s)": [2.51, 2.68], "Al1–Al(s)": [2.69], "C2–Ru(s)": [2.33]}, "own_bonds_Å": {"Al1–C2": 2.23, "Al1–H3": 1.97, "C2–C5": 1.53, "Al1–C9": 2.01, "C9–C12": 1.52, "Al1–C16": 2.03, "C16–H17": 1.14, "C16–C19": 1.53}, "bader_charge_e": 0.18, "bader_charges_e": {"Al1": 2.1, "C2": -0.41, "C5": 0.03, "C9": -0.62, "C12": 0.03, "C16": -0.67, "C19": 0.03}, "work_function_eV": {"clean": 4.91, "with_it": 4.18}, "d_band_centre_of_the_bonded_atoms_when_clean_eV": -0.83, "largest_move_of_a_slab_atom_Å": 0.21, "wavenumbers_cm-1": "66 73 77 102 117 123 127 143 166 168 187 220 259 267 280 286 311 321 387 457 530 552 564 601 868 879 889 923 952 953 980 988 998 1129 1165 1173 1189 1209 1232 1275 1320 1340 1342 1359 1375 1381 1417 1421 1429 1431 1441 2488 2526 2632 2665 2881 2886 2909 2921 2923 2931 2936 2940 2966 2999 3022", "poses_and_their_eV_above_it_on_the_structures_mesh": [["Al to 1 Al and 2 Ru; C to 1 Ru", 0.0], ["Al to 1 Al and 2 Ru; C to 1 Ru (×2)", 0.03], ["Al to 1 Al and 2 Ru; C to 1 Ru; H to 1 Ru", 0.04]], "structure_Å": "Al1 0.00 0.00 2.13; C2 2.05 0.85 2.37; H3 1.57 0.36 3.27; H4 2.98 0.27 2.34; C5 2.35 2.28 2.83; H6 3.04 2.81 2.11; H7 2.89 2.31 3.79; H8 1.45 2.90 2.92; C9 -1.21 1.08 3.32; H10 -0.75 1.05 4.33; H11 -2.13 0.47 3.40; C12 -1.59 2.52 3.00; H13 -2.35 2.94 3.68; H14 -2.08 2.57 1.98; H15 -0.73 3.21 2.99; C16 -0.11 -1.95 2.69; H17 -0.48 -2.75 1.97; H18 -0.96 -1.92 3.39; C19 1.15 -2.52 3.36; H20 1.41 -1.94 4.27; H21 2.03 -2.48 2.69; H22 1.02 -3.57 3.66; Al(s) -1.28 0.73 -0.12; Ru(s) 1.34 0.77 0.15; Ru(s) -0.47 -1.75 0.17"}, "run_times": ["a search for a fragment's poses with the learned potential PET-MAD (86 atoms): 1,775 s on 16 vCPUs (Intel Xeon).", "relaxations with a learned potential, and not DFT (86 atoms): 31 s on one shared H100.", "rev-vdW-DF2 relaxation of a slab, 5 runs (64 to 86 atoms): 22 to 212 s each on 16 vCPUs (AMD EPYC, Intel Xeon).", "rev-vdW-DF2 single point on a slab, with a search for lower electronic states, 4 runs (64 to 86 atoms): 15 to 615 s each on 16 vCPUs (AMD EPYC, Intel Xeon).", "r²SCAN+rVV10 single point on a slab, with a search for lower electronic states, 2 runs (64 to 86 atoms): 137 to 202 s each on 16 vCPUs (Intel Xeon).", "optB88-vdW single point on a slab, with a search for lower electronic states, 2 runs (64 to 86 atoms): 29 to 81 s each on 16 vCPUs (AMD EPYC, Intel Xeon).", "RPBE single point on a slab, with a search for lower electronic states, 2 runs (64 to 86 atoms): 24 to 72 s each on 16 vCPUs (AMD EPYC, Intel Xeon).", "rev-vdW-DF2 force constants of an adsorbate by finite differences in the DFT code, 4 runs (86 atoms): 385 to 637 s each on 16 vCPUs (AMD EPYC, Intel Xeon)."]}